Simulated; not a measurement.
{"formula": "Cs2NaBiCl6", "space_group": "Fm-3m", "property": "band gap under pressure", "method": {"name": "r²SCAN+rVV10, from cells of slightly less and more volume with the shape and atoms relaxed, at 0 K", "program": "dft", "known_error": "In our tests of r²SCAN on nine mostly stiff crystals without moments, the gap's dE/d ln V was on average 1.0 eV from the measured one and its dE/dP 7 meV per GPa, though a soft crystal's error per GPa can be many times that."}, "notes": ["The slopes leave out spin–orbit coupling, which can change them.", "The remaining notes are on the crystal's structure and ground state.", "Without spin–orbit coupling, the gap in r²SCAN+rVV10 of a compound of Pb, Bi or Po can be far wider than the real one, as it is in PbTe and Bi₂Te₃.", "With spin–orbit coupling a gap in r²SCAN+rVV10 is usually too narrow, so it needn't be nearer the real one than the gap without."], "caution": "Some of these results are doubtful; see the notes after them.", "values": {"gap_slope_with_pressure_meV_per_GPa": 14.1, "gap_slope_with_log_volume_eV": -0.33, "least_direct_gap_slope_with_log_volume_eV": -0.65, "hydrostatic_bulk_modulus_GPa": 23.6}, "structure": {"cell": {"a": 10.767}, "sites": [["Cs", "8c", 0.25, 0.25, 0.25], ["Na", "4a", 0, 0, 0], ["Bi", "4b", 0.5, 0.5, 0.5], ["Cl", "24e", 0.2502, 0, 0]], "relaxed_in": "r²SCAN+rVV10", "starting_structure": "a measured one from the Crystallography Open Database"}, "ground_state": {"method": "r²SCAN+rVV10", "program": "dft", "energy_above_hull_meV_per_atom": 0, "band_gap_eV": 4.18, "band_gap_with_spin_orbit_eV": 3.2, "magnetic_order": "none"}, "notes_on_the_results": {"notes": ["With 2% less and more volume (steps of 0.02 in ln V), and the shape and atoms relaxed, the pressure changes by +0.50 and −0.45 GPa, which is a bulk modulus of 23.6 GPa.", "The r²SCAN+rVV10 gap changes by +6 meV when squeezed and by −7 meV when stretched, so dE/d ln V is −0.33 eV and dE/dP is 14.1 meV per GPa.", "The least direct gap changes by +13 meV when squeezed and by −13 meV when stretched, so its dE/d ln V is −0.65 eV and its dE/dP is 27.6 meV per GPa.", "A slope of under 1 eV in the volume is within the method's error, so even its sign is unsure."]}, "run_times": {"this_property": ["r²SCAN+rVV10 relaxation in a fixed cell, 3 runs (10 atoms, 5×5×5 k-mesh): from 6 s (2 steps) to 9 s (3 steps) on 16 vCPUs (AMD EPYC), summing to 22 s.", "r²SCAN+rVV10 single point with band energies, 3 runs (10 atoms, 3×3×3 k-mesh, bands at 10 k-points): 8 to 12 s each on 4 vCPUs (AMD EPYC), summing to 31 s.", "Together these used 7.9 vCPU-minutes."]}}